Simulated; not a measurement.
{"material": "Hf₃Rh₅ on GaP(001)", "family": "metallic compounds on III–V and II–VI semiconductors", "design": {"semiconductor": "GaP", "face": "(001)", "contact": "Hf3Rh5"}, "name": "Hf₃Rh₅ on GaP(001)", "semiconductor": "GaP", "semiconductor_face": "(001)", "contact": "Hf3Rh5", "contact_structure": "relaxed from COD 1523697", "contact_space_group": "Pbam", "spin": "none, so any magnetic order is left out", "terminating_element": null, "segregated_element": null, "method": "Periodic cells of alternating semiconductor and contact, each with two interfaces and its own orientation of the contact, which takes the strain. The learned potential PET-MAD chose each cell's endings and arrangement. Our DFT code then relaxed all but the semiconductor's middle in r²SCAN (PAW, 480 eV). A barrier joins r²SCAN's Fermi level to the bulk's HSE06 band edges through the electrostatic potential in that middle, with spin–orbit coupling in the valence edge. It and the interface energy are means of the cell's two interfaces. The interface energy is against the bulk semiconductor and the strained contact, whose strain energy is the learned potential's, at the chemical potentials given, which are in the middle of any range that is left free, and against the pure element for any added atoms. That with no reservoir has each cell at the potentials that favour it least, of those that the two crystals allow. A relaxation has settled once its forces are under 0.12 eV/Å and the next step promises under 0.03 eV, or once they are under 0.35 eV/Å and two steps have gained under 0.03 eV.", "check_against_measurements": {"summary": "This method failed its comparison with measurements on such contacts. Against 47 published barriers of cleanly laid contacts on III–V crystals, nearly all pure metals and two on an antimony-covered face, it was 0.30 eV off (root mean square), and 0.19 eV too low on average. The difference between two contacts on one crystal was 0.22 eV off, which is worse than the 0.17 eV of predicting none, though the difference between two semiconductors under one metal did beat that. These compounds, the ordered alloys and interface energies are unchecked. So these values are this method's, and aren't known to be a real contact's.", "properties": {}}, "notes": ["every interface is clean and at 0 K; the search lets the outer 3 to 4 Å of each crystal mix, which for a reactive metal can take up most or all of the contact, as that may be only 11 Å thick", "the search is short and can miss the lowest arrangement, and the barriers have no image lowering or band bending", "the k-mesh is shifted to leave out the zone's centre, so states at a band's very edge aren't sampled; a negative barrier means that the Fermi level lies in the band, and its size is rough", "VASP supplied the band edges' small steps from the k-mesh to the true extrema, and the spin–orbit shift"], "caution": "Some of these results are doubtful; see the notes after them.", "electron_barrier_eV": 1.1, "hole_barrier_eV": 1.13, "hse06_band_gap_eV": 2.23, "interface_energy_J_per_m2": 0.79, "interface_energy_with_no_reservoir_J_per_m2": 1.26, "values_are": "means over the cells", "cells_without_a_result": 0, "barrier_standard_error_eV": 0.1, "barrier_standard_error_is": "from the difference between a cell's two interfaces", "chemical_potentials_against_the_elements_eV": {"Ga": -0.53, "P": -0.53, "Hf": -1.26, "Rh": -0.76}, "cells": [{"contact_face": "(010)", "contact_strains_percent": [2.2, -2.3], "area_angstrom2": 118.8, "formula": "Ga64Hf64P72Rh104", "electron_barrier_eV": 0.99, "hole_barrier_eV": 1.25, "interface_energy_J_per_m2": 0.77, "rough_electron_barriers_at_the_semiconductors_upper_and_lower_faces_from_the_field_in_its_middle_eV": [1.26, 0.72], "k_mesh": [6, 2, 1], "largest_force_eV_per_angstrom": 0.106, "relaxation_settled": true, "thickest_mixed_layer_angstrom": 2.2, "contact_atoms": 168, "contact_atoms_over_3.6_angstrom_from_the_semiconductors": 124, "structure_from_the_learned_potential": {"lattice_angstrom": [[3.854, 3.854, 0.0], [-15.415, 15.415, 0.0], [0.601, -1.801, 45.654]], "species": ["Rh", "Rh", "Rh", "Rh", "Rh", "Rh", "Rh", "Rh", "Rh", "Rh", "Hf", "Hf", "Hf", "Hf", "Hf", "Rh", "Rh", "Rh", "Rh", "Rh", "Hf", "Hf", "Hf", "Rh", "Rh", "Rh", "P", "P", "P", "P", "Hf", "P", "P", "P", "P", "Rh", "Rh", "Hf", "Ga", "Ga", "Ga", "Ga", "Ga", "Ga", "Ga", "Ga", "P", "P", "P", "P", "P", "P", "P", "P", "Ga", "Ga", "Ga", "Ga", "Ga", "Ga", "Ga", "Ga", "P", "P", "P", "P", "P", "P", "P", "P", "Ga", "Ga", "Ga", "Ga", "Ga", "Ga", "Ga", "Ga", "P", "P", "P", "P", "P", "P", "P", "P", "Ga", "Ga", "Ga", "Ga", "Ga", "Ga", "Ga", "Ga", "P", "P", "P", "P", "P", "P", "P", "P", "Ga", "Ga", "Ga", "Ga", "Ga", "Ga", "Ga", "Ga", "P", "P", "P", "P", "P", "P", "P", "P", "Ga", "Ga", "Ga", "Ga", "Ga", "Ga", "Ga", "Ga", "P", "P", "P", "P", "P", "P", "P", "P", "Ga", "Ga", "Ga", "Ga", "Ga", "Ga", "Ga", "Ga", "P", "P", "P", "P", "P", "P", "P", "P", "Ga", "Ga", "Ga", "Ga", "Ga", "Ga", "Ga", "Ga", "P", "P", "Hf", "P", "P", "P", "P", "P", "Rh", "Rh", "Rh", "Rh", "Rh", "Hf", "Hf", "Hf", "Rh", "Rh", "Rh", "Rh", "P", "Hf", "Hf", "Hf", "Hf", "Hf", "Rh", "Rh", "Rh", "Rh", "Rh", "Rh", "Rh", "Rh", "Rh", "Rh", "Hf", "Hf", "Hf", "Hf", "Hf", "Rh", "Rh", "Rh", "Rh", "Rh", "Hf", "Hf", "Hf", "Hf", "Hf", "Rh", "Rh", "Rh", "Rh", "Rh", "Rh", "Rh", "Rh", "Rh", "Rh", "Hf", "Hf", "Hf", "Hf", "Hf", "Rh", "Rh", "Rh", "Rh", "Rh", "Rh", "Rh", "Rh", "Rh", "Rh", "Hf", "Hf", "Hf", "Hf", "Hf", "Rh", "Rh", "Rh", "Rh", "Rh", "Hf", "Hf", "Hf", "Hf", "Hf", "Rh", "Rh", "Rh", "Rh", "Rh", "Rh", "Rh", "Rh", "Rh", "Rh", "Hf", "Hf", "Hf", "Hf", "Hf", "Rh", "Rh", "Rh", "Rh", "Rh", "Rh", "Rh", "Rh", "Rh", "Rh", "Hf", "Hf", "Hf", "Hf", "Hf", "Rh", "Rh", "Rh", "Rh", "Rh", "Hf", "Hf", "Hf", "Hf", "Hf", "Rh", "Rh", "Rh", "Rh", "Rh", "Rh", "Rh", "Rh", "Rh", "Rh", "Hf", "Hf", "Hf", "Hf", "Hf"], "cartesian_positions_angstrom": [[-1.144, 6.842, -14.229], [-3.112, 4.776, -14.231], [-4.057, 9.964, -14.177], [-7.102, 13.114, -14.274], [1.997, 3.745, -14.093], [0.066, 1.767, -14.124], [-12.289, 14.037, -14.28], [-5.969, 7.976, -14.077], [-10.335, 16.049, -14.162], [-9.082, 11.147, -14.088], [-11.526, 11.711, -13.203], [-11.023, 18.48, -13.014], [-5.487, 5.607, -12.982], [-8.353, 8.662, -12.981], [-2.342, 2.308, -12.911], [-9.655, 13.746, -12.682], [-13.368, 17.118, -12.327], [-5.962, 9.982, -12.34], [-3.673, 7.761, -12.286], [0.018, 3.694, -12.172], [-1.944, 5.535, -12.16], [-7.641, 11.975, -12.011], [-11.86, 14.967, -11.961], [-0.211, 7.685, -11.635], [-9.971, 10.366, -11.178], [-9.332, 16.462, -11.202], [-3.656, 9.671, -10.698], [-0.042, 1.902, -10.537], [-10.775, 12.65, -10.79], [-8.409, 14.276, -10.729], [-5.831, 7.883, -10.664], [-3.921, 5.918, -10.458], [-11.781, 17.069, -10.442], [0.08, 5.627, -10.448], [-7.54, 9.91, -10.427], [-4.851, 11.724, -10.524], [-14.37, 15.18, -10.526], [2.055, 3.772, -10.484], [-1.93, 5.812, -9.03], [-1.985, 9.507, -8.924], [-1.868, 2.112, -8.869], [-9.591, 17.245, -8.905], [-9.663, 9.665, -8.87], [-9.622, 13.459, -8.839], [-5.767, 9.857, -8.777], [-13.535, 17.107, -8.754], [-5.778, 7.714, -7.587], [1.938, 3.845, -7.565], [-1.909, 7.665, -7.545], [-1.95, 3.953, -7.523], [-13.481, 15.266, -7.417], [-9.676, 15.381, -7.476], [-5.789, 11.67, -7.398], [-9.601, 11.557, -7.47], [-7.668, 7.723, -6.119], [-7.737, 11.56, -6.061], [-3.862, 3.857, -6.12], [-3.854, 7.708, -6.158], [3.825, 3.838, -6.117], [0.002, 3.859, -6.151], [-11.565, 11.561, -6.121], [-11.543, 15.416, -6.067], [-7.708, 9.634, -4.769], [-7.708, 13.488, -4.769], [-3.854, 5.781, -4.769], [-3.854, 9.634, -4.769], [0.0, 1.927, -4.769], [0.0, 5.781, -4.769], [-11.561, 13.488, -4.769], [-11.561, 17.342, -4.769], [-5.781, 5.781, -3.406], [-5.781, 9.634, -3.406], [-1.927, 1.927, -3.406], [-1.927, 5.781, -3.406], [-9.634, 17.342, -3.406], [1.927, 1.927, -3.406], [-9.634, 9.634, -3.406], [-9.634, 13.488, -3.406], [-5.781, 7.708, -2.044], [-5.781, 11.561, -2.044], [-1.927, 3.854, -2.044], [-1.927, 7.708, -2.044], [-13.488, 15.415, -2.044], [1.927, 3.854, -2.044], [-9.634, 11.561, -2.044], [-9.634, 15.415, -2.044], [-3.854, 3.854, -0.681], [-3.854, 7.708, -0.681], [3.854, 3.854, -0.681], [0.0, 3.854, -0.681], [-11.561, 11.561, -0.681], [-11.561, 15.415, -0.681], [-3.854, 11.561, -0.681], [-7.708, 11.561, -0.681], [-3.854, 5.781, 0.681], [-3.854, 9.634, 0.681], [0.0, 1.927, 0.681], [0.0, 5.781, 0.681], [-11.561, 13.488, 0.681], [-11.561, 17.342, 0.681], [-7.708, 9.634, 0.681], [-7.708, 13.488, 0.681], [-1.927, 1.927, 2.044], [-1.927, 5.781, 2.044], [-9.634, 17.342, 2.044], [1.927, 1.927, 2.044], [-9.634, 9.634, 2.044], [-9.634, 13.488, 2.044], [-5.781, 5.781, 2.044], [-5.781, 9.634, 2.044], [-1.927, 3.854, 3.406], [-1.927, 7.708, 3.406], [-13.488, 15.415, 3.406], [1.927, 3.854, 3.406], [-9.634, 11.561, 3.406], [-9.634, 15.415, 3.406], [-5.781, 7.708, 3.406], [-5.781, 11.561, 3.406], [3.854, 3.854, 4.769], [0.0, 3.854, 4.769], [-11.561, 11.561, 4.769], [-11.561, 15.415, 4.769], [-3.854, 11.561, 4.769], [-7.708, 11.561, 4.769], [0.0, 7.708, 4.769], [-3.854, 7.708, 4.769], [0.016, 1.921, 6.118], [0.022, 5.766, 6.11], [-11.577, 13.491, 6.11], [-11.582, 17.358, 6.12], [-7.701, 9.62, 6.188], [-7.706, 13.475, 6.091], [-3.866, 5.798, 6.15], [-3.866, 9.643, 6.187], [-9.623, 13.478, 7.42], [-1.903, 5.783, 7.444], [1.954, 5.721, 7.453], [-13.508, 13.525, 7.454], [1.924, 1.952, 7.497], [-5.834, 13.4, 7.513], [-5.784, 5.819, 7.559], [-5.773, 9.681, 7.631], [-1.888, 3.812, 8.734], [-9.743, 11.542, 8.742], [-9.692, 15.417, 8.737], [-1.74, 7.677, 8.86], [-13.502, 15.448, 8.839], [1.97, 3.851, 8.928], [-5.728, 7.741, 9.004], [-5.857, 11.59, 9.035], [-3.672, 7.636, 10.089], [-7.801, 15.468, 10.068], [-0.03, 3.787, 10.126], [-11.554, 15.391, 10.142], [-8.01, 11.238, 10.224], [0.188, 7.542, 10.256], [-15.345, 15.367, 10.296], [-6.361, 8.255, 11.328], [-7.98, 13.449, 11.328], [-11.664, 13.525, 11.585], [-5.707, 11.935, 11.644], [-3.955, 10.017, 11.76], [-0.018, 1.988, 11.705], [-11.153, 17.147, 11.681], [-3.28, 5.545, 11.743], [0.244, 5.936, 12.091], [-1.266, 4.292, 12.243], [-7.69, 10.066, 12.414], [-3.88, 7.763, 12.498], [-13.271, 17.188, 12.699], [-9.733, 13.927, 12.815], [-11.092, 11.416, 13.039], [-5.586, 5.712, 13.126], [-15.19, 15.34, 13.301], [-9.404, 16.98, 13.319], [-1.702, 1.851, 13.405], [-3.702, 3.9, 13.557], [-7.473, 7.605, 13.766], [-9.427, 9.623, 13.887], [-5.427, 9.414, 14.03], [-11.714, 15.44, 14.023], [0.728, 3.463, 14.054], [-2.096, 6.294, 14.062], [-8.142, 12.294, 14.073], [-4.778, 6.939, 15.237], [-10.902, 13.07, 15.18], [-2.95, 8.81, 15.267], [-8.969, 14.918, 15.209], [-1.636, 3.871, 15.277], [-7.741, 9.897, 15.393], [-13.998, 16.211, 15.358], [-5.851, 11.762, 15.439], [-12.105, 17.975, 15.379], [0.264, 5.783, 15.411], [-10.385, 10.579, 16.279], [-13.45, 13.575, 16.226], [-1.078, 1.297, 16.268], [-4.222, 4.454, 16.271], [-7.203, 7.408, 16.465], [-8.464, 12.355, 16.747], [-11.626, 15.457, 16.745], [0.756, 3.185, 16.778], [-2.322, 6.257, 16.766], [-5.395, 9.316, 16.867], [-9.407, 14.581, 17.876], [-12.418, 17.709, 18.006], [-0.078, 5.408, 18.004], [-3.147, 8.457, 17.995], [-6.227, 11.588, 18.062], [-11.323, 12.656, 17.893], [-14.363, 15.785, 17.995], [-2.018, 3.478, 17.953], [-5.058, 6.542, 18.035], [-8.169, 9.66, 18.06], [-7.193, 13.804, 19.08], [-10.2, 16.803, 19.075], [2.124, 4.513, 19.112], [-0.949, 7.603, 19.123], [-4.019, 10.656, 19.165], [-9.186, 11.764, 19.525], [-12.236, 14.802, 19.519], [0.094, 2.505, 19.538], [-2.948, 5.561, 19.556], [-6.046, 8.657, 19.578], [-9.776, 14.226, 20.549], [-12.872, 17.264, 20.571], [-0.511, 4.951, 20.607], [-3.594, 8.012, 20.581], [-6.754, 11.081, 20.586], [-11.706, 12.292, 20.736], [-14.797, 15.338, 20.779], [-2.438, 3.021, 20.772], [-5.521, 6.085, 20.81], [-8.675, 9.148, 20.807], [-7.25, 13.687, 21.778], [-10.314, 16.75, 21.777], [2.029, 4.418, 21.802], [-1.035, 7.494, 21.812], [-4.121, 10.572, 21.824], [-9.08, 11.842, 22.21], [-12.155, 14.917, 22.212], [0.193, 2.578, 22.233], [-2.875, 5.658, 22.245], [-5.957, 8.737, 22.25], [-11.302, 12.7, 23.364], [-14.365, 15.778, 23.389], [-2.017, 3.438, 23.396], [-5.092, 6.522, 23.406], [-8.188, 9.624, 23.367], [-9.38, 14.623, 23.389], [-12.438, 17.707, 23.382], [-0.093, 5.363, 23.41], [-3.165, 8.449, 23.393], [-6.261, 11.552, 23.353], [-10.418, 10.482, 24.505], [-13.51, 13.563, 24.54], [-1.162, 1.221, 24.56], [-4.23, 4.304, 24.556], [-7.318, 7.403, 24.539], [-8.403, 12.5, 24.931], [-11.502, 15.584, 24.975], [0.852, 3.233, 24.994], [-2.215, 6.32, 24.988], [-5.3, 9.411, 24.965], [-10.846, 13.148, 25.954], [-13.96, 16.198, 26.023], [-1.594, 3.878, 26.008], [-4.667, 6.964, 26.009], [-7.747, 10.054, 25.968], [-8.926, 15.08, 26.2], [-12.041, 18.126, 26.214], [0.337, 5.807, 26.216], [-2.744, 8.887, 26.197], [-5.809, 11.972, 26.152], [-10.311, 10.564, 27.167], [-13.454, 13.666, 27.227], [-1.074, 1.303, 27.253], [-4.152, 4.421, 27.239], [-7.198, 7.486, 27.221], [-8.478, 12.417, 27.599], [-11.604, 15.492, 27.672], [0.75, 3.15, 27.696], [-2.31, 6.26, 27.675], [-5.358, 9.313, 27.656], [-9.385, 14.621, 28.781], [-12.497, 17.666, 28.843], [-0.101, 5.373, 28.791], [-3.176, 8.479, 28.828], [-6.228, 11.521, 28.712], [-11.308, 12.704, 28.708], [-14.41, 15.748, 28.841], [-2.015, 3.452, 28.812], [-5.104, 6.559, 28.815], [-8.142, 9.607, 28.777], [-7.084, 13.783, 29.819], [-10.241, 16.84, 29.989], [2.099, 4.48, 30.058], [-0.957, 7.635, 29.977], [-3.975, 10.761, 30.004], [-9.076, 11.775, 30.257], [-12.23, 14.806, 30.527], [0.087, 2.51, 30.575], [-2.961, 5.63, 30.461], [-5.971, 8.75, 30.539]]}, "structure_relaxed_in_r2scan": {"lattice_angstrom": [[3.854, 3.854, 0.0], [-15.415, 15.415, 0.0], [0.664, -1.736, 45.652]], "species": ["Rh", "Rh", "Rh", "Rh", "Rh", "Rh", "Rh", "Rh", "Rh", "Rh", "Hf", "Hf", "Hf", "Hf", "Hf", "Rh", "Rh", "Rh", "Rh", "Rh", "Hf", "Hf", "Hf", "Rh", "Rh", "Rh", "P", "P", "P", "P", "Hf", "P", "P", "P", "P", "Rh", "Rh", "Hf", "Ga", "Ga", "Ga", "Ga", "Ga", "Ga", "Ga", "Ga", "P", "P", "P", "P", "P", "P", "P", "P", "Ga", "Ga", "Ga", "Ga", "Ga", "Ga", "Ga", "Ga", "P", "P", "P", "P", "P", "P", "P", "P", "Ga", "Ga", "Ga", "Ga", "Ga", "Ga", "Ga", "Ga", "P", "P", "P", "P", "P", "P", "P", "P", "Ga", "Ga", "Ga", "Ga", "Ga", "Ga", "Ga", "Ga", "P", "P", "P", "P", "P", "P", "P", "P", "Ga", "Ga", "Ga", "Ga", "Ga", "Ga", "Ga", "Ga", "P", "P", "P", "P", "P", "P", "P", "P", "Ga", "Ga", "Ga", "Ga", "Ga", "Ga", "Ga", "Ga", "P", "P", "P", "P", "P", "P", "P", "P", "Ga", "Ga", "Ga", "Ga", "Ga", "Ga", "Ga", "Ga", "P", "P", "P", "P", "P", "P", "P", "P", "Ga", "Ga", "Ga", "Ga", "Ga", "Ga", "Ga", "Ga", "P", "P", "Hf", "P", "P", "P", "P", "P", "Rh", "Rh", "Rh", "Rh", "Rh", "Hf", "Hf", "Hf", "Rh", "Rh", "Rh", "Rh", "P", "Hf", "Hf", "Hf", "Hf", "Hf", "Rh", "Rh", "Rh", "Rh", "Rh", "Rh", "Rh", "Rh", "Rh", "Rh", "Hf", "Hf", "Hf", "Hf", "Hf", "Rh", "Rh", "Rh", "Rh", "Rh", "Hf", "Hf", "Hf", "Hf", "Hf", "Rh", "Rh", "Rh", "Rh", "Rh", "Rh", "Rh", "Rh", "Rh", "Rh", "Hf", "Hf", "Hf", "Hf", "Hf", "Rh", "Rh", "Rh", "Rh", "Rh", "Rh", "Rh", "Rh", "Rh", "Rh", "Hf", "Hf", "Hf", "Hf", "Hf", "Rh", "Rh", "Rh", "Rh", "Rh", "Hf", "Hf", "Hf", "Hf", "Hf", "Rh", "Rh", "Rh", "Rh", "Rh", "Rh", "Rh", "Rh", "Rh", "Rh", "Hf", "Hf", "Hf", "Hf", "Hf", "Rh", "Rh", "Rh", "Rh", "Rh", "Rh", "Rh", "Rh", "Rh", "Rh", "Hf", "Hf", "Hf", "Hf", "Hf", "Rh", "Rh", "Rh", "Rh", "Rh", "Hf", "Hf", "Hf", "Hf", "Hf", "Rh", "Rh", "Rh", "Rh", "Rh", "Rh", "Rh", "Rh", "Rh", "Rh", "Hf", "Hf", "Hf", "Hf", "Hf"], "cartesian_positions_angstrom": [[-1.137, 6.849, -14.246], [-3.102, 4.789, -14.252], [-4.061, 9.957, -14.206], [-7.132, 13.044, -14.329], [2.014, 3.744, -14.144], [0.092, 1.757, -14.135], [-12.345, 14.009, -14.258], [-5.982, 7.966, -14.127], [-10.35, 15.969, -14.234], [-9.118, 11.088, -14.135], [-11.607, 11.633, -13.257], [-10.995, 18.463, -13.053], [-5.49, 5.608, -12.968], [-8.346, 8.662, -13.025], [-2.355, 2.266, -12.93], [-9.65, 13.576, -12.651], [-13.364, 17.14, -12.316], [-5.914, 9.931, -12.326], [-3.635, 7.721, -12.351], [0.011, 3.684, -12.193], [-1.908, 5.524, -12.187], [-7.56, 11.967, -12.012], [-11.791, 15.014, -11.996], [-0.18, 7.694, -11.63], [-9.959, 10.398, -11.237], [-9.323, 16.594, -11.222], [-3.613, 9.721, -10.803], [-0.229, 1.861, -10.645], [-10.81, 12.641, -10.801], [-8.433, 14.366, -10.786], [-5.746, 7.909, -10.616], [-3.872, 5.946, -10.462], [-11.734, 17.09, -10.47], [0.062, 5.641, -10.41], [-7.532, 9.913, -10.458], [-4.793, 11.745, -10.558], [-14.46, 15.254, -10.566], [1.951, 3.704, -10.412], [-1.924, 5.799, -9.024], [-1.989, 9.499, -8.959], [-1.889, 2.096, -8.838], [-9.605, 17.318, -8.924], [-9.677, 9.653, -8.935], [-9.632, 13.487, -8.871], [-5.785, 9.867, -8.776], [-13.489, 17.04, -8.779], [-5.792, 7.692, -7.579], [1.934, 3.867, -7.548], [-1.908, 7.664, -7.555], [-1.957, 3.957, -7.513], [-13.475, 15.262, -7.378], [-9.677, 15.41, -7.505], [-5.785, 11.687, -7.406], [-9.589, 11.558, -7.505], [-7.666, 7.715, -6.132], [-7.732, 11.56, -6.085], [-3.868, 3.859, -6.131], [-3.864, 7.701, -6.181], [3.812, 3.844, -6.122], [0.006, 3.861, -6.164], [-11.558, 11.561, -6.153], [-11.524, 15.414, -6.077], [-7.708, 9.634, -4.769], [-7.708, 13.488, -4.769], [-3.854, 5.781, -4.769], [-3.854, 9.634, -4.769], [0.0, 1.927, -4.769], [0.0, 5.781, -4.769], [-11.561, 13.488, -4.769], [-11.561, 17.342, -4.769], [-5.781, 5.781, -3.406], [-5.781, 9.634, -3.406], [-1.927, 1.927, -3.406], [-1.927, 5.781, -3.406], [-9.634, 17.342, -3.406], [1.927, 1.927, -3.406], [-9.634, 9.634, -3.406], [-9.634, 13.488, -3.406], [-5.781, 7.708, -2.044], [-5.781, 11.561, -2.044], [-1.927, 3.854, -2.044], [-1.927, 7.708, -2.044], [-13.488, 15.415, -2.044], [1.927, 3.854, -2.044], [-9.634, 11.561, -2.044], [-9.634, 15.415, -2.044], [-3.854, 3.854, -0.681], [-3.854, 7.708, -0.681], [3.854, 3.854, -0.681], [0.0, 3.854, -0.681], [-11.561, 11.561, -0.681], [-11.561, 15.415, -0.681], [-3.854, 11.561, -0.681], [-7.708, 11.561, -0.681], [-3.854, 5.781, 0.681], [-3.854, 9.634, 0.681], [0.0, 1.927, 0.681], [0.0, 5.781, 0.681], [-11.561, 13.488, 0.681], [-11.561, 17.342, 0.681], [-7.708, 9.634, 0.681], [-7.708, 13.488, 0.681], [-1.927, 1.927, 2.044], [-1.927, 5.781, 2.044], [-9.634, 17.342, 2.044], [1.927, 1.927, 2.044], [-9.634, 9.634, 2.044], [-9.634, 13.488, 2.044], [-5.781, 5.781, 2.044], [-5.781, 9.634, 2.044], [-1.927, 3.854, 3.406], [-1.927, 7.708, 3.406], [-13.488, 15.415, 3.406], [1.927, 3.854, 3.406], [-9.634, 11.561, 3.406], [-9.634, 15.415, 3.406], [-5.781, 7.708, 3.406], [-5.781, 11.561, 3.406], [3.854, 3.854, 4.769], [0.0, 3.854, 4.769], [-11.561, 11.561, 4.769], [-11.561, 15.415, 4.769], [-3.854, 11.561, 4.769], [-7.708, 11.561, 4.769], [0.0, 7.708, 4.769], [-3.854, 7.708, 4.769], [0.012, 1.916, 6.113], [0.024, 5.764, 6.099], [-11.582, 13.487, 6.114], [-11.592, 17.354, 6.126], [-7.706, 9.627, 6.182], [-7.711, 13.478, 6.094], [-3.869, 5.8, 6.132], [-3.864, 9.643, 6.177], [-9.629, 13.46, 7.435], [-1.906, 5.771, 7.424], [1.949, 5.708, 7.46], [-13.517, 13.512, 7.465], [1.903, 1.947, 7.513], [-5.842, 13.398, 7.526], [-5.777, 5.834, 7.552], [-5.775, 9.694, 7.624], [-1.884, 3.81, 8.708], [-9.736, 11.532, 8.772], [-9.699, 15.401, 8.749], [-1.707, 7.675, 8.818], [-13.526, 15.434, 8.85], [1.918, 3.844, 8.944], [-5.719, 7.759, 8.989], [-5.859, 11.592, 9.037], [-3.639, 7.657, 10.019], [-7.805, 15.443, 10.087], [-0.086, 3.812, 10.186], [-11.575, 15.376, 10.149], [-7.998, 11.213, 10.268], [0.205, 7.547, 10.245], [-15.397, 15.359, 10.293], [-6.324, 8.197, 11.353], [-7.988, 13.437, 11.34], [-11.691, 13.508, 11.578], [-5.676, 11.928, 11.69], [-3.972, 9.959, 11.738], [-0.06, 1.945, 11.661], [-11.125, 17.14, 11.671], [-3.223, 5.489, 11.762], [0.27, 5.987, 12.11], [-1.203, 4.334, 12.362], [-7.645, 10.034, 12.449], [-3.878, 7.662, 12.394], [-13.296, 17.181, 12.49], [-9.792, 13.929, 12.83], [-11.148, 11.397, 13.062], [-5.593, 5.644, 13.111], [-15.157, 15.337, 13.311], [-9.406, 17.044, 13.333], [-1.66, 1.839, 13.417], [-3.666, 3.932, 13.59], [-7.388, 7.54, 13.741], [-9.456, 9.673, 13.848], [-5.36, 9.372, 14.022], [-11.682, 15.531, 14.042], [0.81, 3.375, 14.097], [-2.127, 6.32, 14.118], [-8.198, 12.284, 14.097], [-4.733, 6.929, 15.218], [-10.936, 13.115, 15.18], [-2.866, 8.814, 15.36], [-8.995, 14.945, 15.232], [-1.619, 3.862, 15.3], [-7.701, 9.858, 15.312], [-13.972, 16.253, 15.348], [-5.812, 11.75, 15.338], [-12.089, 18.038, 15.449], [0.259, 5.758, 15.373], [-10.368, 10.59, 16.25], [-13.411, 13.597, 16.248], [-1.075, 1.347, 16.305], [-4.176, 4.439, 16.32], [-7.194, 7.442, 16.459], [-8.462, 12.374, 16.741], [-11.598, 15.5, 16.762], [0.795, 3.199, 16.815], [-2.31, 6.262, 16.808], [-5.359, 9.328, 16.828], [-9.367, 14.604, 17.888], [-12.338, 17.789, 18.063], [-0.037, 5.45, 17.995], [-3.117, 8.49, 18.04], [-6.194, 11.623, 18.008], [-11.278, 12.685, 17.905], [-14.294, 15.853, 17.986], [-1.969, 3.517, 17.986], [-5.044, 6.56, 17.996], [-8.13, 9.677, 18.009], [-7.125, 13.83, 19.074], [-10.129, 16.839, 19.084], [2.166, 4.582, 19.131], [-0.896, 7.641, 19.138], [-3.988, 10.725, 19.15], [-9.112, 11.777, 19.513], [-12.191, 14.856, 19.52], [0.147, 2.558, 19.545], [-2.907, 5.611, 19.564], [-6.009, 8.713, 19.551], [-9.737, 14.233, 20.516], [-12.836, 17.295, 20.577], [-0.465, 4.999, 20.599], [-3.561, 8.056, 20.584], [-6.676, 11.148, 20.562], [-11.672, 12.311, 20.741], [-14.762, 15.374, 20.775], [-2.395, 3.067, 20.784], [-5.487, 6.133, 20.792], [-8.603, 9.212, 20.775], [-7.192, 13.715, 21.768], [-10.268, 16.787, 21.777], [2.07, 4.467, 21.814], [-0.992, 7.542, 21.819], [-4.085, 10.621, 21.812], [-9.027, 11.876, 22.189], [-12.111, 14.956, 22.199], [0.238, 2.623, 22.228], [-2.832, 5.705, 22.236], [-5.924, 8.786, 22.22], [-11.266, 12.724, 23.348], [-14.339, 15.798, 23.382], [-1.988, 3.47, 23.397], [-5.07, 6.552, 23.388], [-8.168, 9.641, 23.36], [-9.342, 14.647, 23.35], [-12.406, 17.729, 23.368], [-0.061, 5.395, 23.414], [-3.142, 8.482, 23.377], [-6.243, 11.567, 23.348], [-10.412, 10.491, 24.495], [-13.493, 13.565, 24.528], [-1.145, 1.234, 24.559], [-4.222, 4.323, 24.551], [-7.312, 7.406, 24.525], [-8.393, 12.508, 24.911], [-11.482, 15.588, 24.948], [0.876, 3.246, 24.975], [-2.204, 6.342, 24.968], [-5.291, 9.419, 24.939], [-10.843, 13.144, 25.945], [-13.929, 16.207, 25.999], [-1.565, 3.9, 25.983], [-4.654, 6.969, 25.985], [-7.735, 10.064, 25.953], [-8.92, 15.074, 26.164], [-12.012, 18.137, 26.197], [0.366, 5.83, 26.219], [-2.732, 8.891, 26.182], [-5.801, 11.983, 26.13], [-10.313, 10.567, 27.152], [-13.429, 13.671, 27.214], [-1.044, 1.312, 27.247], [-4.142, 4.432, 27.231], [-7.199, 7.488, 27.2], [-8.492, 12.409, 27.574], [-11.584, 15.5, 27.634], [0.768, 3.17, 27.662], [-2.298, 6.262, 27.65], [-5.353, 9.307, 27.618], [-9.356, 14.646, 28.737], [-12.474, 17.684, 28.808], [-0.073, 5.4, 28.781], [-3.162, 8.486, 28.793], [-6.237, 11.508, 28.656], [-11.26, 12.734, 28.728], [-14.366, 15.773, 28.814], [-1.993, 3.472, 28.777], [-5.082, 6.581, 28.784], [-8.147, 9.609, 28.748], [-7.07, 13.782, 29.802], [-10.193, 16.885, 29.942], [2.17, 4.532, 30.024], [-0.924, 7.691, 29.954], [-3.944, 10.792, 29.95], [-9.063, 11.778, 30.254], [-12.173, 14.856, 30.495], [0.147, 2.568, 30.556], [-2.906, 5.676, 30.44], [-5.93, 8.779, 30.501]]}}, {"contact_face": "(010)", "contact_strains_percent": [-2.3, -4.2], "area_angstrom2": 89.1, "formula": "Ga54Hf44P59Rh78", "electron_barrier_eV": 1.26, "hole_barrier_eV": 0.97, "interface_energy_J_per_m2": 0.79, "rough_electron_barriers_at_the_semiconductors_upper_and_lower_faces_from_the_field_in_its_middle_eV": [1.16, 1.36], "k_mesh": [6, 2, 1], "largest_force_eV_per_angstrom": 0.086, "relaxation_settled": true, "thickest_mixed_layer_angstrom": 0.9, "contact_atoms": 122, "contact_atoms_over_3.6_angstrom_from_the_semiconductors": 87, "structure_from_the_learned_potential": {"lattice_angstrom": [[3.854, 3.854, 0.0], [-11.561, 11.561, 0.0], [-4.513, 4.415, 46.99]], "species": ["Rh", "Rh", "Rh", "Rh", "Hf", "Hf", "Hf", "Hf", "Rh", "Rh", "Rh", "Rh", "Rh", "Rh", "Rh", "Rh", "Hf", "Hf", "Hf", "Hf", "P", "Rh", "Rh", "Rh", "P", "Rh", "P", "P", "P", "Ga", "Ga", "Ga", "Ga", "Ga", "Ga", "P", "P", "P", "P", "P", "P", "Ga", "Ga", "Ga", "Ga", "Ga", "Ga", "P", "P", "P", "P", "P", "P", "Ga", "Ga", "Ga", "Ga", "Ga", "Ga", "P", "P", "P", "P", "P", "P", "Ga", "Ga", "Ga", "Ga", "Ga", "Ga", "P", "P", "P", "P", "P", "P", "Ga", "Ga", "Ga", "Ga", "Ga", "Ga", "P", "P", "P", "P", "P", "P", "Ga", "Ga", "Ga", "Ga", "Ga", "Ga", "P", "P", "P", "P", "P", "P", "Ga", "Ga", "Ga", "Ga", "Ga", "Ga", "P", "P", "P", "P", "P", "P", "Ga", "Ga", "Ga", "Ga", "Ga", "Ga", "P", "P", "P", "P", "P", "P", "Ga", "Ga", "Ga", "Ga", "P", "Ga", "Ga", "P", "Rh", "Rh", "P", "P", "P", "P", "Rh", "Rh", "Rh", "Rh", "Hf", "Hf", "Hf", "Hf", "Rh", "Rh", "Rh", "Rh", "Rh", "Rh", "Rh", "Rh", "Hf", "Hf", "Hf", "Hf", "Rh", "Rh", "Rh", "Rh", "Hf", "Hf", "Hf", "Hf", "Rh", "Rh", "Rh", "Rh", "Rh", "Rh", "Rh", "Rh", "Hf", "Hf", "Hf", "Hf", "Rh", "Rh", "Rh", "Rh", "Rh", "Rh", "Rh", "Rh", "Hf", "Hf", "Hf", "Hf", "Rh", "Rh", "Rh", "Rh", "Hf", "Hf", "Hf", "Hf", "Rh", "Rh", "Rh", "Rh", "Rh", "Rh", "Rh", "Rh", "Hf", "Hf", "Hf", "Hf", "Rh", "Rh", "Rh", "Rh", "Rh", "Rh", "Rh", "Rh", "Hf", "Hf", "Hf", "Hf", "Rh", "Rh", "Rh", "Rh", "Hf", "Hf", "Hf", "Hf", "Rh", "Rh", "Rh", "Rh"], "cartesian_positions_angstrom": [[-2.688, 7.527, -17.096], [0.209, 4.752, -17.104], [-5.53, 10.453, -17.034], [-8.341, 13.342, -16.864], [-4.529, 5.679, -16.768], [-7.417, 8.579, -16.72], [-1.652, 2.838, -16.72], [-10.2, 11.433, -16.574], [0.802, 2.444, -15.721], [-0.361, 7.1, -15.641], [-3.101, 9.972, -15.532], [-7.81, 10.907, -15.514], [-5.023, 8.033, -15.543], [2.677, 4.267, -15.472], [-5.928, 12.84, -15.384], [-2.188, 5.092, -15.386], [-5.479, 10.34, -14.351], [0.249, 4.855, -14.363], [-2.658, 7.607, -14.34], [-8.279, 13.395, -14.184], [0.601, 1.003, -14.075], [-4.594, 5.62, -14.095], [-7.416, 8.471, -13.913], [-1.158, 2.542, -13.708], [-3.159, 3.764, -13.645], [-9.565, 10.996, -13.352], [-5.334, 7.632, -13.231], [-5.766, 12.568, -12.929], [2.2, 4.092, -12.848], [-0.042, 3.661, -11.701], [-0.766, 7.758, -11.681], [-7.882, 11.582, -11.626], [-3.516, 7.712, -11.516], [-7.652, 7.798, -11.51], [-11.212, 11.457, -11.474], [-0.118, 5.735, -10.416], [-3.929, 5.742, -10.265], [-3.852, 9.678, -10.228], [0.083, 1.872, -10.192], [-7.629, 9.702, -10.166], [-7.702, 13.429, -10.12], [1.862, 5.766, -8.991], [-1.96, 5.706, -8.925], [-5.782, 5.825, -8.838], [-9.595, 9.624, -8.821], [-5.743, 9.666, -8.802], [1.94, 1.948, -8.769], [-1.95, 3.809, -7.546], [-1.94, 7.68, -7.552], [1.905, 3.904, -7.5], [-5.759, 7.725, -7.467], [-9.631, 11.554, -7.463], [-5.746, 11.574, -7.446], [-7.681, 7.712, -6.106], [-7.7, 11.562, -6.117], [-0.014, 7.701, -6.158], [-3.824, 7.705, -6.131], [-0.014, 0.009, -6.13], [-0.025, 3.852, -6.146], [-7.708, 9.634, -4.769], [-7.708, 13.488, -4.769], [-3.854, 5.781, -4.769], [-3.854, 9.634, -4.769], [0.0, 1.927, -4.769], [0.0, 5.781, -4.769], [-5.781, 5.781, -3.406], [-5.781, 9.634, -3.406], [1.927, 5.781, -3.406], [-1.927, 5.781, -3.406], [-9.634, 9.634, -3.406], [1.927, 1.927, -3.406], [-5.781, 7.708, -2.044], [-5.781, 11.561, -2.044], [-1.927, 3.854, -2.044], [-1.927, 7.708, -2.044], [-9.634, 11.561, -2.044], [1.927, 3.854, -2.044], [0.0, 7.708, -0.681], [-3.854, 7.708, -0.681], [0.0, 0.0, -0.681], [0.0, 3.854, -0.681], [-3.854, 11.561, -0.681], [-7.708, 11.561, -0.681], [-3.854, 5.781, 0.681], [-3.854, 9.634, 0.681], [0.0, 1.927, 0.681], [0.0, 5.781, 0.681], [-7.708, 9.634, 0.681], [-7.708, 13.488, 0.681], [1.927, 5.781, 2.044], [-1.927, 5.781, 2.044], [-9.634, 9.634, 2.044], [1.927, 1.927, 2.044], [-5.781, 5.781, 2.044], [-5.781, 9.634, 2.044], [-1.927, 3.854, 3.406], [-1.927, 7.708, 3.406], [-9.634, 11.561, 3.406], [1.927, 3.854, 3.406], [-5.781, 7.708, 3.406], [-5.781, 11.561, 3.406], [0.0, 0.0, 4.769], [0.0, 3.854, 4.769], [-3.854, 11.561, 4.769], [-7.708, 11.561, 4.769], [0.0, 7.708, 4.769], [-3.854, 7.708, 4.769], [0.011, 1.919, 6.187], [-0.077, 5.772, 6.047], [-7.669, 9.644, 6.165], [-7.624, 13.498, 6.195], [-3.906, 5.778, 6.095], [-3.851, 9.636, 6.132], [1.803, 5.795, 7.387], [-1.982, 5.762, 7.405], [-1.944, 9.558, 7.492], [-5.732, 9.723, 7.534], [-9.556, 13.443, 7.552], [-9.518, 9.714, 7.626], [-5.696, 7.692, 8.755], [-2.189, 3.859, 8.725], [1.628, 3.886, 8.805], [-1.909, 7.588, 8.847], [-9.395, 11.626, 9.035], [-5.7, 11.606, 9.054], [-0.356, 3.371, 10.013], [-3.844, 7.541, 10.132], [-7.454, 7.98, 10.174], [-0.056, 7.106, 10.224], [2.624, 4.898, 10.501], [-7.535, 12.37, 10.53], [-11.004, 11.029, 10.672], [-3.62, 9.593, 11.163], [-5.517, 10.962, 11.568], [0.625, 5.315, 11.762], [-6.983, 9.319, 12.14], [-3.999, 6.255, 12.145], [-1.015, 3.755, 12.334], [-9.813, 12.281, 12.37], [-7.823, 11.381, 12.95], [-4.844, 8.515, 12.959], [-1.927, 5.728, 13.062], [0.933, 2.738, 13.092], [-5.925, 13.292, 13.228], [-0.015, 7.57, 13.309], [2.841, 4.612, 13.354], [-2.828, 10.403, 13.399], [-7.272, 8.978, 14.427], [-5.338, 10.943, 14.465], [-4.306, 6.16, 14.529], [-1.463, 3.211, 14.546], [-8.213, 13.784, 14.558], [-10.161, 11.858, 14.584], [0.485, 5.157, 14.59], [-2.399, 8.067, 14.602], [-4.861, 8.558, 15.693], [-7.712, 11.368, 15.713], [-1.926, 5.627, 15.746], [0.928, 2.73, 15.771], [-5.726, 13.362, 15.968], [0.064, 7.631, 16.054], [2.925, 4.707, 16.093], [-2.862, 10.536, 16.098], [-5.017, 11.265, 17.36], [-7.844, 14.117, 17.334], [0.786, 5.481, 17.386], [-2.099, 8.373, 17.344], [-6.945, 9.322, 17.35], [-9.793, 12.186, 17.382], [-1.149, 3.534, 17.391], [-4.034, 6.446, 17.355], [-4.265, 9.103, 18.594], [-7.162, 11.972, 18.63], [1.546, 3.301, 18.595], [-1.379, 6.211, 18.613], [-6.11, 7.253, 19.014], [-8.995, 10.128, 19.043], [-0.313, 1.457, 19.028], [-3.225, 4.371, 19.026], [-4.67, 11.577, 20.127], [-7.551, 14.462, 20.124], [1.117, 5.807, 20.124], [-1.783, 8.693, 20.12], [-6.59, 9.645, 20.239], [-9.481, 12.545, 20.251], [-0.809, 3.878, 20.236], [-3.709, 6.768, 20.229], [-4.176, 9.173, 21.338], [-7.064, 12.062, 21.356], [1.6, 3.403, 21.337], [-1.291, 6.294, 21.342], [-6.185, 7.16, 21.75], [-9.07, 10.056, 21.771], [-0.413, 1.394, 21.755], [-3.299, 4.285, 21.752], [-6.906, 9.309, 23.006], [-9.82, 12.223, 22.997], [-1.147, 3.551, 23.0], [-4.03, 6.436, 23.003], [-4.984, 11.242, 23.004], [-7.892, 14.148, 23.002], [0.778, 5.479, 23.001], [-2.104, 8.362, 23.011], [-4.755, 8.585, 24.269], [-7.66, 11.473, 24.236], [1.007, 2.82, 24.248], [-1.876, 5.704, 24.259], [-2.912, 10.425, 24.674], [-5.815, 13.317, 24.634], [2.845, 4.665, 24.654], [-0.028, 7.546, 24.667], [-7.25, 8.982, 25.779], [-10.16, 11.894, 25.745], [-1.47, 3.225, 25.783], [-4.354, 6.106, 25.781], [-5.335, 10.907, 25.858], [-8.229, 13.819, 25.871], [0.455, 5.152, 25.886], [-2.414, 8.029, 25.903], [-4.834, 8.484, 26.996], [-7.765, 11.404, 26.951], [0.917, 2.732, 26.972], [-1.949, 5.623, 26.983], [-6.663, 6.613, 27.442], [-9.615, 9.587, 27.347], [-0.934, 0.886, 27.403], [-3.789, 3.783, 27.429], [-5.015, 11.28, 28.515], [-7.92, 14.114, 28.646], [0.769, 5.478, 28.658], [-2.077, 8.31, 28.726], [-6.931, 9.325, 28.639], [-9.856, 12.204, 28.613], [-1.149, 3.562, 28.682], [-4.008, 6.399, 28.648]]}, "structure_relaxed_in_r2scan": {"lattice_angstrom": [[3.854, 3.854, 0.0], [-11.561, 11.561, 0.0], [-4.479, 4.408, 46.944]], "species": ["Rh", "Rh", "Rh", "Rh", "Hf", "Hf", "Hf", "Hf", "Rh", "Rh", "Rh", "Rh", "Rh", "Rh", "Rh", "Rh", "Hf", "Hf", "Hf", "Hf", "P", "Rh", "Rh", "Rh", "P", "Rh", "P", "P", "P", "Ga", "Ga", "Ga", "Ga", "Ga", "Ga", "P", "P", "P", "P", "P", "P", "Ga", "Ga", "Ga", "Ga", "Ga", "Ga", "P", "P", "P", "P", "P", "P", "Ga", "Ga", "Ga", "Ga", "Ga", "Ga", "P", "P", "P", "P", "P", "P", "Ga", "Ga", "Ga", "Ga", "Ga", "Ga", "P", "P", "P", "P", "P", "P", "Ga", "Ga", "Ga", "Ga", "Ga", "Ga", "P", "P", "P", "P", "P", "P", "Ga", "Ga", "Ga", "Ga", "Ga", "Ga", "P", "P", "P", "P", "P", "P", "Ga", "Ga", "Ga", "Ga", "Ga", "Ga", "P", "P", "P", "P", "P", "P", "Ga", "Ga", "Ga", "Ga", "Ga", "Ga", "P", "P", "P", "P", "P", "P", "Ga", "Ga", "Ga", "Ga", "P", "Ga", "Ga", "P", "Rh", "Rh", "P", "P", "P", "P", "Rh", "Rh", "Rh", "Rh", "Hf", "Hf", "Hf", "Hf", "Rh", "Rh", "Rh", "Rh", "Rh", "Rh", "Rh", "Rh", "Hf", "Hf", "Hf", "Hf", "Rh", "Rh", "Rh", "Rh", "Hf", "Hf", "Hf", "Hf", "Rh", "Rh", "Rh", "Rh", "Rh", "Rh", "Rh", "Rh", "Hf", "Hf", "Hf", "Hf", "Rh", "Rh", "Rh", "Rh", "Rh", "Rh", "Rh", "Rh", "Hf", "Hf", "Hf", "Hf", "Rh", "Rh", "Rh", "Rh", "Hf", "Hf", "Hf", "Hf", "Rh", "Rh", "Rh", "Rh", "Rh", "Rh", "Rh", "Rh", "Hf", "Hf", "Hf", "Hf", "Rh", "Rh", "Rh", "Rh", "Rh", "Rh", "Rh", "Rh", "Hf", "Hf", "Hf", "Hf", "Rh", "Rh", "Rh", "Rh", "Hf", "Hf", "Hf", "Hf", "Rh", "Rh", "Rh", "Rh"], "cartesian_positions_angstrom": [[-2.686, 7.576, -17.164], [0.203, 4.736, -17.087], [-5.574, 10.477, -17.038], [-8.374, 13.328, -16.8], [-4.572, 5.711, -16.855], [-7.442, 8.576, -16.71], [-1.691, 2.841, -16.682], [-10.234, 11.435, -16.512], [0.696, 2.443, -15.638], [-0.317, 7.145, -15.661], [-3.109, 9.935, -15.574], [-7.846, 10.838, -15.46], [-5.027, 7.978, -15.505], [2.621, 4.23, -15.39], [-5.971, 12.791, -15.323], [-2.214, 5.312, -15.623], [-5.495, 10.297, -14.335], [0.098, 4.817, -14.35], [-2.67, 7.644, -14.288], [-8.318, 13.363, -14.119], [0.556, 0.972, -14.011], [-4.558, 5.526, -14.088], [-7.393, 8.374, -13.93], [-1.212, 2.423, -13.515], [-2.819, 3.946, -13.9], [-9.615, 10.963, -13.332], [-5.352, 7.518, -13.185], [-5.708, 12.544, -12.894], [2.134, 3.997, -12.822], [-0.041, 3.659, -11.65], [-0.784, 7.922, -11.805], [-7.882, 11.569, -11.62], [-3.554, 7.736, -11.5], [-7.605, 7.794, -11.509], [-11.241, 11.438, -11.46], [-0.11, 5.816, -10.505], [-3.929, 5.771, -10.247], [-3.841, 9.696, -10.212], [0.086, 1.855, -10.166], [-7.622, 9.702, -10.167], [-7.703, 13.411, -10.106], [1.847, 5.776, -9.021], [-1.93, 5.728, -8.966], [-5.776, 5.832, -8.82], [-9.59, 9.619, -8.819], [-5.734, 9.675, -8.8], [1.942, 1.938, -8.75], [-1.94, 3.825, -7.569], [-1.933, 7.68, -7.553], [1.903, 3.913, -7.509], [-5.758, 7.736, -7.458], [-9.629, 11.546, -7.45], [-5.744, 11.576, -7.44], [-7.678, 7.712, -6.104], [-7.698, 11.561, -6.114], [-0.004, 7.704, -6.17], [-3.819, 7.702, -6.132], [-0.019, 0.01, -6.133], [-0.027, 3.85, -6.156], [-7.708, 9.634, -4.769], [-7.708, 13.488, -4.769], [-3.854, 5.781, -4.769], [-3.854, 9.634, -4.769], [0.0, 1.927, -4.769], [0.0, 5.781, -4.769], [-5.781, 5.781, -3.406], [-5.781, 9.634, -3.406], [1.927, 5.781, -3.406], [-1.927, 5.781, -3.406], [-9.634, 9.634, -3.406], [1.927, 1.927, -3.406], [-5.781, 7.708, -2.044], [-5.781, 11.561, -2.044], [-1.927, 3.854, -2.044], [-1.927, 7.708, -2.044], [-9.634, 11.561, -2.044], [1.927, 3.854, -2.044], [0.0, 7.708, -0.681], [-3.854, 7.708, -0.681], [0.0, 0.0, -0.681], [0.0, 3.854, -0.681], [-3.854, 11.561, -0.681], [-7.708, 11.561, -0.681], [-3.854, 5.781, 0.681], [-3.854, 9.634, 0.681], [0.0, 1.927, 0.681], [0.0, 5.781, 0.681], [-7.708, 9.634, 0.681], [-7.708, 13.488, 0.681], [1.927, 5.781, 2.044], [-1.927, 5.781, 2.044], [-9.634, 9.634, 2.044], [1.927, 1.927, 2.044], [-5.781, 5.781, 2.044], [-5.781, 9.634, 2.044], [-1.927, 3.854, 3.406], [-1.927, 7.708, 3.406], [-9.634, 11.561, 3.406], [1.927, 3.854, 3.406], [-5.781, 7.708, 3.406], [-5.781, 11.561, 3.406], [0.0, 0.0, 4.769], [0.0, 3.854, 4.769], [-3.854, 11.561, 4.769], [-7.708, 11.561, 4.769], [0.0, 7.708, 4.769], [-3.854, 7.708, 4.769], [0.006, 1.922, 6.19], [-0.077, 5.774, 6.047], [-7.66, 9.641, 6.168], [-7.626, 13.499, 6.197], [-3.902, 5.781, 6.099], [-3.843, 9.637, 6.128], [1.796, 5.806, 7.397], [-1.98, 5.768, 7.413], [-1.942, 9.57, 7.5], [-5.718, 9.719, 7.539], [-9.558, 13.457, 7.561], [-9.516, 9.715, 7.634], [-5.686, 7.7, 8.766], [-2.205, 3.871, 8.733], [1.603, 3.895, 8.812], [-1.9, 7.599, 8.845], [-9.363, 11.636, 9.04], [-5.683, 11.602, 9.057], [-0.375, 3.351, 10.022], [-3.826, 7.532, 10.141], [-7.446, 8.008, 10.191], [-0.073, 7.14, 10.267], [2.632, 4.906, 10.495], [-7.521, 12.384, 10.567], [-10.985, 11.053, 10.662], [-3.625, 9.593, 11.163], [-5.54, 10.933, 11.517], [0.604, 5.273, 11.761], [-7.003, 9.318, 12.168], [-4.026, 6.218, 12.12], [-1.031, 3.759, 12.368], [-9.803, 12.289, 12.372], [-7.811, 11.396, 13.002], [-4.883, 8.547, 12.93], [-1.925, 5.733, 13.091], [0.936, 2.742, 13.107], [-5.925, 13.291, 13.234], [0.003, 7.566, 13.287], [2.832, 4.623, 13.344], [-2.832, 10.407, 13.41], [-7.29, 8.978, 14.451], [-5.36, 10.942, 14.489], [-4.308, 6.15, 14.525], [-1.452, 3.215, 14.574], [-8.226, 13.786, 14.554], [-10.164, 11.853, 14.575], [0.485, 5.158, 14.592], [-2.408, 8.064, 14.612], [-4.852, 8.555, 15.673], [-7.737, 11.366, 15.754], [-1.937, 5.619, 15.768], [0.927, 2.727, 15.79], [-5.748, 13.337, 15.99], [0.048, 7.618, 16.069], [2.911, 4.706, 16.092], [-2.855, 10.538, 16.115], [-5.018, 11.242, 17.366], [-7.852, 14.132, 17.322], [0.774, 5.47, 17.392], [-2.104, 8.372, 17.333], [-6.94, 9.31, 17.337], [-9.806, 12.188, 17.378], [-1.161, 3.526, 17.39], [-4.039, 6.448, 17.33], [-4.272, 9.082, 18.577], [-7.17, 11.975, 18.6], [1.536, 3.288, 18.587], [-1.392, 6.21, 18.597], [-6.116, 7.237, 19.005], [-8.998, 10.12, 19.025], [-0.326, 1.454, 19.023], [-3.237, 4.367, 19.01], [-4.66, 11.58, 20.092], [-7.546, 14.468, 20.092], [1.123, 5.814, 20.096], [-1.78, 8.694, 20.094], [-6.584, 9.65, 20.237], [-9.473, 12.546, 20.252], [-0.805, 3.884, 20.242], [-3.706, 6.768, 20.233], [-4.185, 9.164, 21.331], [-7.071, 12.053, 21.343], [1.591, 3.392, 21.332], [-1.301, 6.282, 21.333], [-6.193, 7.154, 21.745], [-9.078, 10.047, 21.757], [-0.421, 1.384, 21.75], [-3.306, 4.274, 21.745], [-6.91, 9.311, 22.986], [-9.824, 12.216, 22.978], [-1.151, 3.546, 22.982], [-4.032, 6.43, 22.982], [-4.984, 11.243, 22.984], [-7.894, 14.143, 22.981], [0.775, 5.47, 22.981], [-2.106, 8.354, 22.984], [-4.75, 8.586, 24.23], [-7.66, 11.475, 24.205], [1.008, 2.818, 24.219], [-1.877, 5.698, 24.232], [-2.897, 10.422, 24.644], [-5.814, 13.323, 24.61], [2.844, 4.67, 24.631], [-0.029, 7.549, 24.635], [-7.259, 8.963, 25.72], [-10.173, 11.882, 25.712], [-1.486, 3.214, 25.749], [-4.347, 6.098, 25.747], [-5.334, 10.884, 25.846], [-8.249, 13.81, 25.867], [0.435, 5.148, 25.884], [-2.408, 8.02, 25.89], [-4.802, 8.476, 26.967], [-7.748, 11.402, 26.921], [0.899, 2.752, 26.949], [-1.954, 5.626, 26.97], [-6.619, 6.589, 27.412], [-9.61, 9.59, 27.329], [-0.952, 0.902, 27.388], [-3.803, 3.789, 27.393], [-4.968, 11.271, 28.455], [-7.946, 14.13, 28.588], [0.76, 5.51, 28.634], [-2.062, 8.29, 28.746], [-6.901, 9.322, 28.552], [-9.864, 12.225, 28.571], [-1.154, 3.567, 28.67], [-3.992, 6.397, 28.654]]}}, {"contact_face": "(100)", "contact_strains_percent": [3.1, -6.6], "area_angstrom2": 89.1, "formula": "Ga48Hf31P55Rh50", "electron_barrier_eV": 1.05, "hole_barrier_eV": 1.18, "interface_energy_J_per_m2": 0.8, "rough_electron_barriers_at_the_semiconductors_upper_and_lower_faces_from_the_field_in_its_middle_eV": [1.14, 0.96], "k_mesh": [4, 4, 1], "largest_force_eV_per_angstrom": 0.108, "relaxation_settled": true, "thickest_mixed_layer_angstrom": 1.4, "contact_atoms": 81, "contact_atoms_over_3.6_angstrom_from_the_semiconductors": 50, "structure_from_the_learned_potential": {"lattice_angstrom": [[3.854, 7.707, 0.0], [-7.707, 7.707, 0.0], [2.417, 3.468, 37.655]], "species": ["Rh", "Rh", "Hf", "Hf", "Rh", "Rh", "Rh", "Rh", "Hf", "Rh", "Hf", "Rh", "Rh", "Rh", "Hf", "Hf", "Hf", "Rh", "Rh", "Hf", "Rh", "P", "P", "Rh", "P", "P", "P", "P", "Hf", "Ga", "Ga", "Ga", "Ga", "Ga", "Ga", "P", "P", "P", "P", "P", "P", "Ga", "Ga", "Ga", "Ga", "Ga", "Ga", "P", "P", "P", "P", "P", "P", "Ga", "Ga", "Ga", "Ga", "Ga", "Ga", "P", "P", "P", "P", "P", "P", "Ga", "Ga", "Ga", "Ga", "Ga", "Ga", "P", "P", "P", "P", "P", "P", "Ga", "Ga", "Ga", "Ga", "Ga", "Ga", "P", "P", "P", "P", "P", "P", "Ga", "Ga", "Ga", "Ga", "Ga", "Ga", "P", "P", "P", "P", "P", "P", "Ga", "Ga", "Ga", "Ga", "Ga", "Ga", "P", "P", "P", "P", "P", "P", "Ga", "Ga", "Ga", "Ga", "Ga", "Ga", "P", "P", "P", "P", "Rh", "P", "P", "P", "Rh", "Hf", "Hf", "Rh", "Rh", "Hf", "Hf", "Rh", "Rh", "Rh", "Hf", "Rh", "Hf", "Rh", "Rh", "Rh", "Rh", "Hf", "Hf", "Rh", "Rh", "Rh", "Rh", "Hf", "Hf", "Rh", "Rh", "Hf", "Hf", "Rh", "Rh", "Rh", "Rh", "Hf", "Hf", "Rh", "Rh", "Hf", "Hf", "Rh", "Rh", "Rh", "Rh", "Hf", "Hf", "Rh", "Rh", "Rh", "Rh", "Hf", "Hf", "Rh", "Rh", "Rh", "Rh", "Hf", "Hf"], "cartesian_positions_angstrom": [[-1.931, 3.275, -14.455], [0.055, 7.091, -14.339], [-4.762, 6.831, -14.431], [-2.948, 10.541, -14.418], [-7.195, 7.712, -14.2], [-5.459, 11.392, -13.9], [-2.571, 5.73, -13.474], [-0.496, 9.768, -13.434], [1.994, 8.638, -13.299], [-2.918, 12.897, -13.311], [-0.064, 4.903, -12.986], [-4.68, 8.936, -12.812], [0.222, 2.289, -12.403], [2.47, 6.108, -12.322], [-2.078, 8.021, -12.371], [-0.696, 12.157, -12.205], [-6.464, 7.363, -11.647], [0.414, 7.87, -11.391], [-2.718, 10.601, -11.639], [-5.385, 11.099, -11.278], [-2.466, 2.855, -11.4], [-2.129, 5.186, -11.163], [-3.561, 12.863, -10.72], [-3.898, 6.725, -10.8], [0.894, 5.798, -10.58], [-0.658, 9.798, -10.656], [-3.904, 9.05, -10.234], [0.222, 1.505, -10.169], [-0.538, 3.867, -9.716], [-5.465, 5.803, -9.06], [1.762, 8.898, -9.532], [-5.662, 9.48, -8.675], [-2.551, 5.947, -8.802], [-2.016, 9.637, -8.771], [2.392, 5.639, -8.796], [-2.014, 3.867, -7.602], [-5.804, 11.481, -7.452], [-1.963, 11.633, -7.572], [-1.891, 7.725, -7.445], [-5.758, 7.564, -7.416], [1.982, 7.627, -7.538], [0.014, 0.011, -6.114], [-0.102, 3.876, -6.124], [0.048, 7.681, -6.134], [-3.918, 3.851, -6.15], [-3.822, 7.706, -6.086], [-3.826, 11.569, -6.106], [0.0, 1.927, -4.769], [0.0, 5.781, -4.769], [0.0, 9.634, -4.769], [-3.854, 5.781, -4.769], [-3.854, 9.634, -4.769], [-3.854, 13.488, -4.769], [-5.781, 5.781, -3.406], [-5.781, 9.634, -3.406], [1.927, 5.781, -3.406], [-1.927, 1.927, -3.406], [-1.927, 5.781, -3.406], [-1.927, 9.634, -3.406], [-5.781, 7.708, -2.044], [1.927, 3.854, -2.044], [1.927, 7.708, -2.044], [-1.927, 3.854, -2.044], [-1.927, 7.708, -2.044], [-1.927, 11.561, -2.044], [-3.854, 3.854, -0.681], [-3.854, 7.708, -0.681], [-3.854, 11.561, -0.681], [0.0, 0.0, -0.681], [0.0, 3.854, -0.681], [0.0, 7.708, -0.681], [-3.854, 5.781, 0.681], [-3.854, 9.634, 0.681], [-3.854, 13.488, 0.681], [0.0, 1.927, 0.681], [0.0, 5.781, 0.681], [0.0, 9.634, 0.681], [1.927, 9.634, 2.044], [-1.927, 5.781, 2.044], [-1.927, 9.634, 2.044], [-5.781, 5.781, 2.044], [-5.781, 9.634, 2.044], [1.927, 5.781, 2.044], [-1.927, 3.854, 3.406], [-1.927, 7.708, 3.406], [-1.927, 11.561, 3.406], [-5.781, 7.708, 3.406], [1.927, 3.854, 3.406], [1.927, 7.708, 3.406], [0.0, 0.0, 4.769], [0.0, 3.854, 4.769], [0.0, 7.708, 4.769], [-3.854, 3.854, 4.769], [-3.854, 7.708, 4.769], [-3.854, 11.561, 4.769], [-0.026, 1.919, 6.113], [-0.025, 5.805, 6.13], [-0.012, 9.632, 6.164], [-3.843, 5.775, 6.157], [-3.845, 9.627, 6.138], [-3.82, 13.483, 6.11], [1.946, 5.798, 7.403], [-5.809, 9.564, 7.438], [-1.926, 13.449, 7.512], [-1.92, 1.962, 7.513], [-1.934, 9.617, 7.546], [-1.922, 5.858, 7.548], [1.883, 3.844, 8.687], [1.969, 7.68, 8.829], [-5.761, 7.652, 8.859], [-1.863, 3.921, 8.883], [-1.904, 11.546, 8.944], [-2.056, 7.749, 9.012], [-3.95, 11.09, 9.99], [0.009, 7.892, 10.096], [-7.666, 7.706, 10.205], [0.117, 3.827, 10.245], [-3.773, 4.036, 10.268], [-4.061, 7.899, 10.542], [0.667, 9.761, 11.431], [0.652, 1.834, 11.643], [-3.992, 5.797, 11.87], [-3.692, 13.737, 11.936], [-4.662, 9.904, 11.981], [-5.257, 12.214, 12.036], [-0.141, 6.668, 12.089], [-2.461, 10.466, 12.683], [-0.815, 8.76, 12.993], [0.072, 4.182, 13.071], [2.326, 8.574, 13.123], [-2.005, 12.76, 13.149], [-2.028, 5.973, 13.152], [-3.563, 3.629, 13.548], [-3.43, 8.152, 13.668], [2.893, 5.868, 13.969], [-6.707, 9.546, 14.023], [0.458, 6.707, 14.334], [-4.498, 11.037, 14.667], [-1.497, 2.9, 14.876], [-6.468, 7.111, 14.843], [-2.006, 10.243, 14.98], [-4.078, 6.023, 15.04], [0.911, 4.335, 15.627], [2.676, 8.1, 15.759], [0.112, 8.896, 15.735], [-1.575, 5.415, 15.832], [-4.603, 8.74, 15.984], [-2.534, 12.566, 16.176], [0.03, 11.439, 16.592], [-2.205, 7.767, 16.845], [2.808, 5.755, 16.828], [0.759, 1.979, 16.786], [0.411, 6.704, 17.289], [-1.499, 2.878, 17.639], [-2.421, 10.288, 17.648], [-4.396, 6.251, 17.624], [-4.933, 11.085, 17.758], [-6.86, 7.286, 17.788], [-1.913, 5.492, 18.585], [-0.192, 9.059, 18.493], [0.465, 4.461, 18.789], [2.311, 8.296, 18.831], [-2.365, 12.519, 19.045], [-4.434, 8.606, 18.778], [0.17, 11.439, 19.425], [-2.184, 7.823, 19.713], [2.812, 5.803, 19.627], [0.897, 1.943, 19.652], [0.278, 6.778, 20.22], [-1.483, 2.97, 20.487], [-4.404, 11.011, 20.414], [-6.393, 7.133, 20.437], [-1.856, 10.234, 20.619], [-4.0, 6.09, 20.561], [0.922, 4.274, 21.463], [2.874, 8.22, 21.514], [-1.532, 5.295, 21.624], [0.377, 9.019, 21.572], [-2.523, 12.599, 21.896], [-4.417, 8.714, 21.58], [0.069, 11.553, 22.412], [-2.044, 7.776, 22.53], [2.791, 5.859, 22.423], [1.023, 1.822, 22.557]]}, "structure_relaxed_in_r2scan": {"lattice_angstrom": [[3.854, 7.707, 0.0], [-7.707, 7.707, 0.0], [2.425, 3.46, 37.646]], "species": ["Rh", "Rh", "Hf", "Hf", "Rh", "Rh", "Rh", "Rh", "Hf", "Rh", "Hf", "Rh", "Rh", "Rh", "Hf", "Hf", "Hf", "Rh", "Rh", "Hf", "Rh", "P", "P", "Rh", "P", "P", "P", "P", "Hf", "Ga", "Ga", "Ga", "Ga", "Ga", "Ga", "P", "P", "P", "P", "P", "P", "Ga", "Ga", "Ga", "Ga", "Ga", "Ga", "P", "P", "P", "P", "P", "P", "Ga", "Ga", "Ga", "Ga", "Ga", "Ga", "P", "P", "P", "P", "P", "P", "Ga", "Ga", "Ga", "Ga", "Ga", "Ga", "P", "P", "P", "P", "P", "P", "Ga", "Ga", "Ga", "Ga", "Ga", "Ga", "P", "P", "P", "P", "P", "P", "Ga", "Ga", "Ga", "Ga", "Ga", "Ga", "P", "P", "P", "P", "P", "P", "Ga", "Ga", "Ga", "Ga", "Ga", "Ga", "P", "P", "P", "P", "P", "P", "Ga", "Ga", "Ga", "Ga", "Ga", "Ga", "P", "P", "P", "P", "Rh", "P", "P", "P", "Rh", "Hf", "Hf", "Rh", "Rh", "Hf", "Hf", "Rh", "Rh", "Rh", "Hf", "Rh", "Hf", "Rh", "Rh", "Rh", "Rh", "Hf", "Hf", "Rh", "Rh", "Rh", "Rh", "Hf", "Hf", "Rh", "Rh", "Hf", "Hf", "Rh", "Rh", "Rh", "Rh", "Hf", "Hf", "Rh", "Rh", "Hf", "Hf", "Rh", "Rh", "Rh", "Rh", "Hf", "Hf", "Rh", "Rh", "Rh", "Rh", "Hf", "Hf", "Rh", "Rh", "Rh", "Rh", "Hf", "Hf"], "cartesian_positions_angstrom": [[-1.986, 3.28, -14.515], [0.04, 7.1, -14.39], [-4.792, 6.829, -14.421], [-2.979, 10.534, -14.422], [-7.192, 7.742, -14.163], [-5.469, 11.394, -13.911], [-2.612, 5.718, -13.476], [-0.528, 9.788, -13.455], [1.979, 8.642, -13.335], [-2.949, 12.883, -13.305], [-0.084, 4.922, -12.984], [-4.737, 8.995, -12.815], [0.189, 2.279, -12.391], [2.447, 6.122, -12.302], [-2.096, 8.032, -12.416], [-0.74, 12.173, -12.162], [-6.476, 7.385, -11.602], [0.412, 7.861, -11.426], [-2.75, 10.584, -11.631], [-5.441, 11.147, -11.208], [-2.511, 2.85, -11.453], [-2.191, 5.18, -11.215], [-3.529, 12.83, -10.827], [-3.888, 6.746, -10.816], [0.834, 5.786, -10.565], [-0.685, 9.787, -10.701], [-3.921, 9.042, -10.305], [0.283, 1.543, -10.121], [-0.64, 3.858, -9.814], [-5.45, 5.799, -9.081], [1.77, 8.901, -9.587], [-5.597, 9.485, -8.648], [-2.513, 5.96, -8.838], [-2.0, 9.633, -8.793], [2.29, 5.616, -8.774], [-1.986, 3.89, -7.592], [-5.761, 11.467, -7.402], [-1.956, 11.634, -7.58], [-1.899, 7.73, -7.444], [-5.754, 7.553, -7.422], [1.988, 7.634, -7.558], [0.012, 0.01, -6.129], [-0.089, 3.878, -6.139], [0.051, 7.679, -6.148], [-3.899, 3.849, -6.168], [-3.826, 7.702, -6.09], [-3.799, 11.569, -6.099], [0.0, 1.927, -4.769], [0.0, 5.781, -4.769], [0.0, 9.634, -4.769], [-3.854, 5.781, -4.769], [-3.854, 9.634, -4.769], [-3.854, 13.488, -4.769], [-5.781, 5.781, -3.406], [-5.781, 9.634, -3.406], [1.927, 5.781, -3.406], [-1.927, 1.927, -3.406], [-1.927, 5.781, -3.406], [-1.927, 9.634, -3.406], [-5.781, 7.708, -2.044], [1.927, 3.854, -2.044], [1.927, 7.708, -2.044], [-1.927, 3.854, -2.044], [-1.927, 7.708, -2.044], [-1.927, 11.561, -2.044], [-3.854, 3.854, -0.681], [-3.854, 7.708, -0.681], [-3.854, 11.561, -0.681], [0.0, 0.0, -0.681], [0.0, 3.854, -0.681], [0.0, 7.708, -0.681], [-3.854, 5.781, 0.681], [-3.854, 9.634, 0.681], [-3.854, 13.488, 0.681], [0.0, 1.927, 0.681], [0.0, 5.781, 0.681], [0.0, 9.634, 0.681], [1.927, 9.634, 2.044], [-1.927, 5.781, 2.044], [-1.927, 9.634, 2.044], [-5.781, 5.781, 2.044], [-5.781, 9.634, 2.044], [1.927, 5.781, 2.044], [-1.927, 3.854, 3.406], [-1.927, 7.708, 3.406], [-1.927, 11.561, 3.406], [-5.781, 7.708, 3.406], [1.927, 3.854, 3.406], [1.927, 7.708, 3.406], [0.0, 0.0, 4.769], [0.0, 3.854, 4.769], [0.0, 7.708, 4.769], [-3.854, 3.854, 4.769], [-3.854, 7.708, 4.769], [-3.854, 11.561, 4.769], [-0.017, 1.923, 6.115], [-0.014, 5.805, 6.123], [-0.002, 9.635, 6.163], [-3.836, 5.777, 6.155], [-3.847, 9.631, 6.135], [-3.815, 13.485, 6.108], [1.95, 5.8, 7.406], [-5.803, 9.573, 7.461], [-1.918, 13.463, 7.521], [-1.908, 1.968, 7.526], [-1.935, 9.622, 7.541], [-1.909, 5.859, 7.549], [1.916, 3.86, 8.703], [1.976, 7.685, 8.822], [-5.756, 7.665, 8.878], [-1.833, 3.93, 8.899], [-1.9, 11.553, 8.936], [-2.05, 7.758, 8.993], [-3.924, 11.147, 10.054], [0.013, 7.917, 10.088], [-7.678, 7.702, 10.223], [0.153, 3.895, 10.264], [-3.766, 4.035, 10.25], [-4.025, 7.904, 10.55], [0.713, 9.758, 11.402], [0.684, 1.858, 11.627], [-4.007, 5.772, 11.846], [-3.715, 13.743, 11.953], [-4.653, 9.881, 11.989], [-5.284, 12.168, 12.066], [-0.175, 6.631, 12.024], [-2.442, 10.46, 12.674], [-0.804, 8.752, 12.975], [0.019, 4.202, 13.08], [2.272, 8.551, 13.127], [-2.021, 12.724, 13.146], [-2.052, 6.033, 13.138], [-3.56, 3.607, 13.509], [-3.419, 8.166, 13.718], [2.87, 5.842, 13.965], [-6.663, 9.522, 13.969], [0.412, 6.678, 14.295], [-4.471, 11.031, 14.702], [-1.504, 2.882, 14.884], [-6.503, 7.102, 14.842], [-1.95, 10.296, 14.951], [-4.109, 6.005, 15.019], [0.922, 4.338, 15.613], [2.646, 8.064, 15.763], [0.111, 8.878, 15.718], [-1.594, 5.399, 15.808], [-4.639, 8.725, 16.008], [-2.521, 12.569, 16.221], [0.042, 11.434, 16.552], [-2.219, 7.768, 16.821], [2.827, 5.727, 16.857], [0.715, 1.979, 16.759], [0.416, 6.688, 17.267], [-1.508, 2.869, 17.632], [-2.439, 10.268, 17.633], [-4.391, 6.272, 17.61], [-4.948, 11.053, 17.769], [-6.852, 7.295, 17.807], [-1.892, 5.507, 18.545], [-0.211, 9.019, 18.476], [0.467, 4.453, 18.791], [2.303, 8.28, 18.81], [-2.367, 12.511, 19.039], [-4.444, 8.587, 18.805], [0.186, 11.416, 19.351], [-2.214, 7.826, 19.752], [2.817, 5.794, 19.628], [0.888, 1.939, 19.652], [0.282, 6.763, 20.203], [-1.496, 2.973, 20.44], [-4.42, 11.006, 20.431], [-6.394, 7.137, 20.439], [-1.867, 10.249, 20.602], [-4.025, 6.059, 20.56], [0.885, 4.262, 21.465], [2.878, 8.243, 21.491], [-1.563, 5.274, 21.607], [0.364, 9.021, 21.549], [-2.554, 12.586, 21.885], [-4.402, 8.712, 21.578], [0.038, 11.543, 22.361], [-2.054, 7.776, 22.552], [2.764, 5.884, 22.395], [1.051, 1.808, 22.567]]}}], "notes_on_the_results": {"notes": ["in cells 1, 2 and 3 the two interfaces together are rich in the semiconductor's anions, as the search could choose among a face's endings and add atoms; a real contact with fewer to draw on could have another barrier", "in 1 of its 3 cells the two crystals have mixed, so the interface isn't abrupt: the barrier there is that of the mixed layer found, and not of the contact's own crystal and face, and the interface energy includes the heat of that reaction, as far as this thin cell and short search let it go", "the search could add or remove atoms at the chemical potentials given, as if from a reservoir, and the interface energy includes what that gained; had the two crystals been their only source, with pure elements left over, the same cells would give 1.26 J/m², or less if those elements reacted in turn"]}, "run_times": ["structure search with the learned potential PET-MAD, 3 runs (184 to 304 atoms): 632 to 1,380 s each on 16 vCPUs (AMD EPYC, Intel Xeon).", "r²SCAN relaxation in our DFT code, 2 runs (235 to 304 atoms): 1,146 to 1,591 s each on 60 vCPUs (AMD EPYC, Intel Xeon).", "r²SCAN single point in our DFT code (304 atoms): 11,432 s on 60 vCPUs (Intel Xeon).", "r²SCAN single point in our DFT code, 2 runs (184 to 235 atoms): 246 to 547 s each on 60 vCPUs (AMD EPYC, Intel Xeon).", "r²SCAN relaxation in our DFT code (184 atoms): 331 s on 16 vCPUs (Intel Xeon)."]}